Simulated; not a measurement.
{"formula": "Gd4OsBr4", "space_group": "C2/c", "property": "Mössbauer parameters", "of": {"nucleus": "189Os"}, "method": {"name": "r²SCAN+rVV10", "program": "dft", "known_error": "These runs use the DFT code's usual PAW data, as the ground state did."}, "notes": ["The parameters are for atoms at rest. Velocities are for the γ ray of 36.2 keV. The coupling is eQVzz, for the ground level's tabulated quadrupole moment Q of +860 mb (Stone, IAEA, INDC(NDS)-0833, 2021).", "The hyperfine field rests on the calculated magnetic order, leaves out its orbital and dipolar parts, which can be as large, and isn't given as a value. It has hardly been tested at this nucleus, and may be several times off.", "The isomer shift is against a source of ¹⁸⁹Ir, from the density at the nucleus by a straight line that is fitted to the measured shifts of 5 sites. So few sites, none of them in an alloy, make the known error itself unsure, and three of them are complex ions, which we calculated in salts of our own choice. We haven't compared this nucleus's calculated couplings with measured ones.", "Spin–orbit coupling is left out, which can move the gradients at and beside Gd and Os. In our tests it moved some heavy elements' by next to nothing, and Bi's in Bi₂Se₃ by over half.", "The gradients are those of the magnetic state, whose order, uneven filling of the orbitals or slight distortion can give a site a gradient or an asymmetry that the structure's symmetry forbids.", "The remaining notes are on the crystal's structure and ground state.", "r²SCAN+rVV10 can choose the wrong magnetic order, or give one to a crystal that really has none."], "caution": "The crystal's structure or ground state is in some doubt; see the notes after the results.", "values": {"sites": {"Os": {"isomer_shift_mm_per_s": -1.69, "quadrupole_coupling_mm_per_s": 9.64, "Vzz_1e21_V_per_m2": 13.5, "asymmetry": 0.12, "Vzz_axis": "at 51° to its shortest bond (to Gd)", "contact_hyperfine_field_T": null}}}, "structure": {"cell": {"a": 12.713, "b": 12.593, "c": 6.531, "beta": 91}, "sites": [["Gd", "8f", 0.0779, 0.1757, 0.4917], ["Gd", "8f", 0.1741, 0.078, 0.008], ["Os", "4e", 0, 0.9962, 0.25], ["Br", "8f", 0.1153, 0.3033, 0.0801], ["Br", "8f", 0.1965, 0.3893, 0.5828]], "relaxed_in": "r²SCAN+rVV10", "starting_structure": "a guess, made by putting other elements into another crystal's structure, and relaxing or resizing it with learned potentials"}, "ground_state": {"method": "r²SCAN+rVV10", "program": "dft", "energy_above_hull_meV_per_atom": 0, "magnetic_order": "antiferromagnetic"}, "notes_on_the_results": {"notes": ["At Os the calculation gives a contact hyperfine field of zero.", "By Löwdin's projections in the DFT code, Os's d orbitals hold 6.93 electrons, and dxy + dx²−y² − (dxz + dyz)/2 − dz² is +0.02, with z along the axis of Vzz. These counts move charge from anions to cations, so they compare only between sites with like neighbours, and to about 0.03 electron. A positive imbalance makes Vzz more positive, but uneven p orbitals, which aren't counted, often outweigh it.", "The remaining notes are on the crystal's structure and ground state.", "In r²SCAN+rVV10, a gap as narrow as this crystal's is often half the real one, or less."]}, "run_times": {"this_property": ["r²SCAN+rVV10 single point with electric field gradients (18 atoms, 72 k-points, spin-polarised): 1.7 min on 16 vCPUs (Intel Xeon).", "r²SCAN+rVV10 single point (18 atoms, 72 k-points, spin-polarised): 4.1 min on 16 vCPUs (Intel Xeon).", "Together these used 93 vCPU-minutes."]}}